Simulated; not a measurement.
{"title": "On bare rutile GeO₂(110), WF₆ converts the oxide: one Ge atom leaves with F ligands, and the rest of the reagent stays", "sort": "conversion", "process": "A model of a step in thermal atomic layer etching. Materials and reagents are varied systematically, so this pair needn't be a known or workable etch.", "surface": "bare rutile GeO₂(110). The reacting atom is one of the top Ge atoms, chosen for its low coordination. It starts with 5 O as neighbours.", "notation": "Each energy is that of its equation's right side less the left, so it's negative where energy is released. What isn't in square brackets is a gas.", "series": [{"series": "On oxides, WF₆ converts the oxide: a metal atom leaves with F ligands, and the rest of the reagent stays", "what_changes": "the surface", "here": "bare rutile GeO₂(110)"}, {"series": "On bare rutile GeO₂(110), a reagent converts the oxide: one Ge atom leaves with F ligands, and the rest of the reagent stays", "what_changes": "the reagent", "here": "WF₆"}], "method": {"slab": "The slab was cut from the bulk crystal, with 4 trilayers, of which the lowest 2 are held. Its back is bare and relaxed. For this record DFT relaxed all but the 96 held atoms of the slab's 192 (Ge₆₄O₁₂₈), in a periodic cell of 13.05 by 12.44 Å at 118° (1.43 nm²) that is 32.5 Å high.", "dft": "Plane-wave PAW DFT in our DFT code, with a cutoff of 570 eV (around which the plane waves fade out), the Γ point alone, Gaussian smearing of 0.02 eV and a dipole correction. Each gas is one molecule in a box, at the same cutoff. Structures were converged on r²SCAN+rVV10's own forces, to 0.03 eV/Å unless a doubt says otherwise, by our optimiser, in which a learned potential only chooses the next point. Each energy is then a single point with a search for lower electronic states, magnetic ones included. The values in HSE06-D3(BJ), rev-vdW-DF2, RPBE and ωB97M-V are such single points on r²SCAN+rVV10's structures, and not those methods' own minima or saddles. RPBE has no dispersion term, so can put a state that dispersion binds, as it does a large adsorbed molecule, far too high.", "search": "Each changed surface was searched with the potential PET-MAD-S 1.6, learned from r²SCAN without spin, with D3(BJ) added, in 576 relaxations from random starts, short hot dynamics, ligands placed anew and hops of anions. Only forms in which every ligand is whole and bonded to some metal atom or the new centre, and no other metal atom has moved by over 1.6 Å, were counted. Those counts include a deeper search, from new starts and with more moves of anions, for the surface with 1 W in place of its Ge atom, and 2 F adsorbed. Molecules' shapes and spins were searched with the learned potential OrbMol-v2. DFT relaxed the lowest one or few of each, and its own lowest is given. A lower form may exist."}, "known_errors": ["This sort of step hasn't been checked against measurements on surfaces.", "A search with twice the effort and another seed led DFT to a form of one of the changed surfaces over 0.1 eV lower in 11 of 46 repeated cases (by up to 1.33 eV). Those repeats were made without any deeper search. On halides, slabs with 1.5 to 2.1 times the atoms changed 12 cases' energies by 0.076 eV on average (2.1% of their mean size), and by at most 0.22. VASP, on the same structures and where it found the same total moments, changed 26 cases' energies by 0.035 eV on average (1.3% of their mean size), and by at most 0.18. A finer k-mesh changed 24 cases' energies by 0.007 eV on average (0.2% of their mean size), and by at most 0.08.", "With two or more ligands on the atom, one search alone can miss a far lower form. ", "Molecules and crystals passed our check of the changes between like cases, against measured or tabulated enthalpies, which include the vibrations that these energies lack. r²SCAN+rVV10's mean errors, with their shares of the enthalpies' mean size, were 0.17 eV (5%) for 19 sublimations of halides, 0.10 eV (9%) for 13 gaseous dimers and adducts, 0.31 eV (33%) for 9 gas reactions that each exchange two to four F for Cl (half of it from InF₃ alone) and 0.33 eV (35%) for 4 reactions that form gaseous acetylacetonates. In the first two groups its values mostly lie above the enthalpies. On r²SCAN+rVV10's structures the four shares were 4, 8, 50 and 52% in HSE06-D3(BJ); 11, 10, 39 and 46% in rev-vdW-DF2; 43, 42, 41 and 53% in RPBE; 4, 5, 35 and 24% in ωB97M-V.", "Energies are electronic ones, extrapolated to no smearing, with no zero-point, thermal or entropy terms and no spin–orbit coupling. They hold for this slab and coverage, and the slab's size wasn't varied for this case.", "These are differences between minima. No barrier was calculated, nor any decomposition of the ligands, and each gas is the one written molecule, though some would condense or form larger ones.", "A conversion counts from the free reagent and the bare surface, so it includes the binding of all that stays. The merely adsorbed reagent may lie far lower, so a negative value doesn't show that the oxide is etched."], "doubts": ["Binding on this face changes with the number of layers. On the bare slab, split water is bound about 0.1 eV (7%) more weakly than with five or six."], "values": [{"quantity": "energy of the conversion", "definition": "[the starting surface] + WF₆ → [the surface with 1 W in place of its Ge atom, and 2 F adsorbed] + GeF₄", "eV": {"r²SCAN+rVV10": -0.73, "HSE06-D3(BJ)": -0.96, "rev-vdW-DF2": -0.43, "RPBE": -0.14, "ωB97M-V": -0.99}, "agreement": "The 4 methods with dispersion agree on the sign, and span 0.56 eV, or 77% of r²SCAN+rVV10's value. RPBE, without dispersion, has the same sign as r²SCAN+rVV10."}], "notes": ["In the converted surface, 1 of the surface's own O has changed site. That state's energy includes this, on which the methods can differ much."], "states": {"about": "All of these are r²SCAN+rVV10's, unless a key names another method. An atom's number is its place in the cell, and a bonded neighbour is any atom within about 1.3 times the sum of the covalent radii. A slab's gap and edges are those of the whole thin slab at its k-points, surface states and underside included, so they aren't the material's own. Where a molecule has no bound empty level, its LUMO is a state of its box. The dipole is the whole cell's, and is positive where its positive end is on top. Numbers differ from state to state. Positions are those of the reacting atom, its ligands and their bonded neighbours, or of the atoms around a vacancy, with the vacuum along +z.", "each": [{"state": "the starting surface", "formula": "Ge₆₄O₁₂₈", "bonded_neighbours_Å": {"Ge154": "O138 1.79, O175 1.87, O170 1.87, O178 1.87, O183 1.87"}, "bonds_that_tie_it_to_the_surface_Å": {"Ge154": [1.79, 1.87, 1.87, 1.87, 1.87]}, "bader_charges_e": {"Ge154": 2.53}, "gap_eV": {"r²SCAN+rVV10": 2.3, "HSE06-D3(BJ)": 3.5}, "band_edges_from_the_vacuum_eV": {"r²SCAN+rVV10": {"highest_filled": -8.28, "lowest_empty": -5.98}, "HSE06-D3(BJ)": {"highest_filled": -9.14, "lowest_empty": -5.64}}, "dipole_e_Å": 0.0}, {"state": "WF₆", "formula": "WF₆", "bonded_neighbours_Å": {"W1": "F2 1.84, F3 1.84, F7 1.84, F5 1.84, F4 1.84, F6 1.84"}, "bader_charges_e": {"W1": 3.51, "F7": -0.58}}, {"state": "the surface with 1 W in place of its Ge atom, and 2 F adsorbed", "formula": "WGe₆₃O₁₂₈F₂", "other_starts_relaxed_by_dft_lie_higher_by_eV": [0.0, 0.29], "bonded_neighbours_Å": {"W192": "O184 1.67, O182 1.92, O177 1.93, O174 2.09, O169 2.10, O185 2.21, O138 2.49"}, "bonds_that_tie_it_to_the_surface_Å": {"W192": [1.92, 1.93, 2.09, 2.1, 2.21, 2.49]}, "ligands'_bonds_to_metal_atoms_Å": ["F: F193–Ge165 1.95, F193–Ge167 1.93", "F: F194–Ge159 1.73"], "bader_charges_e": {"W192": 3.02, "F193": -0.73, "F194": -0.71, "sum over the ligands": -1.44}, "gap_eV": {"r²SCAN+rVV10": 2.37, "HSE06-D3(BJ)": 3.56}, "band_edges_from_the_vacuum_eV": {"r²SCAN+rVV10": {"highest_filled": -8.37, "lowest_empty": -6.0}, "HSE06-D3(BJ)": {"highest_filled": -9.24, "lowest_empty": -5.68}}, "dipole_e_Å": -0.07}, {"state": "GeF₄", "formula": "GeF₄", "bonded_neighbours_Å": {"Ge1": "F4 1.69, F2 1.69, F3 1.69, F5 1.69"}, "bader_charges_e": {"Ge1": 2.73, "F2": -0.68, "F3": -0.68, "F4": -0.68, "F5": -0.68}, "homo_lumo_gap_eV": {"r²SCAN+rVV10": 8.29, "HSE06-D3(BJ)": 9.85}}]}, "run_times": ["r²SCAN+rVV10 relaxation in our DFT code, with the learned potential PET-MAD choosing the steps, 4 runs (192 to 194 atoms): 78 to 149 s each on 16 vCPUs (AMD EPYC, Intel Xeon).", "r²SCAN+rVV10 single point in our DFT code, with a search for lower electronic states, 4 runs (192 to 194 atoms): 128 to 378 s each on 16 vCPUs (AMD EPYC, Intel Xeon).", "search for low forms with the learned potential PET-MAD and D3(BJ), 5 runs (192 to 195 atoms): 4,977 to 8,402 s each on 16 vCPUs (AMD EPYC, Intel Xeon).", "rev-vdW-DF2 single point in our DFT code, with a search for lower electronic states, 2 runs (192 to 194 atoms): 125 to 152 s each on 16 vCPUs (AMD EPYC 9755, Intel Xeon).", "RPBE single point in our DFT code, with a search for lower electronic states, 2 runs (192 to 194 atoms): 71 to 113 s each on 16 vCPUs (AMD EPYC, AMD EPYC 9755).", "HSE06-D3(BJ) single point in our DFT code, with a search for lower electronic states, 2 runs (192 to 194 atoms): 20 to 23 s each on one H100.", "ωB97M-V single point in our DFT code, with a search for lower electronic states, 2 runs (192 to 194 atoms): 46 to 53 s each on one H100.", "search for a molecule's low forms with the learned potential OrbMol-v2, 2 runs (5 to 7 atoms): 12 to 25 s each on 8 vCPUs (AMD EPYC).", "r²SCAN+rVV10 relaxation of a molecule in our DFT code, with the learned potential OrbMol-v2 choosing the steps, 2 runs (5 to 7 atoms): 15 to 17 s each on 16 vCPUs (AMD EPYC).", "r²SCAN+rVV10 single point of a molecule in our DFT code, with a search for lower electronic states, 2 runs (5 to 7 atoms): 28 to 41 s each on 8 vCPUs (AMD EPYC).", "rev-vdW-DF2 single point of a molecule in our DFT code, with a search for lower electronic states, 2 runs (5 to 7 atoms): 20 to 24 s each on 8 vCPUs (AMD EPYC).", "RPBE single point of a molecule in our DFT code, with a search for lower electronic states, 2 runs (5 to 7 atoms): 11 to 15 s each on 8 vCPUs (AMD EPYC).", "HSE06-D3(BJ) single point of a molecule in our DFT code, with a search for lower electronic states, 2 runs (5 to 7 atoms): 8 to 10 s each on one H200.", "ωB97M-V single point of a molecule in our DFT code, with a search for lower electronic states, 2 runs (5 to 7 atoms): 12 to 15 s each on one H200."]}